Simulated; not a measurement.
{"formula": "Sr16V12O39", "space_group": "P1", "property": "a calculation that gave no result", "of": {"calculation": "an absorption spectrum", "settings": {"gap": "HSE06", "wavelength": 589, "thickness": 500}}, "method": {"name": "an absorption spectrum, for the crystal as relaxed in r²SCAN+U (U = 1 eV on V)", "program": "dft"}, "notes": ["The remaining notes are on the crystal's structure and ground state.", "In our tests on oxides, the gap in r²SCAN with a U missed measured ones by 0.5 eV on average, and was about as often too wide as too narrow.", "r²SCAN+U can choose the wrong magnetic order, or give one to a crystal that really has none."], "caution": "The crystal's structure or ground state is in some doubt; see the notes after the results.", "structure": {"cell": {"a": 7.715, "b": 8.628, "c": 14.308, "alpha": 79.55, "beta": 82.26, "gamma": 63.45}, "sites": [["Sr", "1a", 0, 0, 0], ["Sr", "1a", 0.0267, 0.0703, 0.7332], ["Sr", "1a", 0.1624, 0.3757, 0.5448], ["Sr", "1a", 0.1919, 0.4439, 0.2741], ["Sr", "1a", 0.2314, 0.5111, 0.0004], ["Sr", "1a", 0.2685, 0.5757, 0.7341], ["Sr", "1a", 0.4168, 0.8659, 0.5442], ["Sr", "1a", 0.4492, 0.9307, 0.2742], ["Sr", "1a", 0.4827, -0.0001, 0.0004], ["Sr", "1a", 0.5184, 0.0698, 0.7367], ["Sr", "1a", 0.6731, 0.3748, 0.5445], ["Sr", "1a", 0.71, 0.4439, 0.2741], ["Sr", "1a", 0.7397, 0.5116, 0.0005], ["Sr", "1a", 0.7703, 0.5779, 0.7343], ["Sr", "1a", 0.928, 0.8664, 0.5438], ["Sr", "1a", 0.9658, 0.9308, 0.2741], ["V", "1a", 0.0611, 0.1544, 0.4134], ["V", "1a", 0.097, 0.22, 0.1373], ["V", "1a", 0.1298, 0.2915, 0.8611], ["V", "1a", 0.3122, 0.6506, 0.4157], ["V", "1a", 0.346, 0.7203, 0.1405], ["V", "1a", 0.383, 0.7863, 0.8598], ["V", "1a", 0.5601, 0.1471, 0.4307], ["V", "1a", 0.5984, 0.2239, 0.1245], ["V", "1a", 0.6309, 0.2933, 0.857], ["V", "1a", 0.8106, 0.6526, 0.418], ["V", "1a", 0.8472, 0.7186, 0.1398], ["V", "1a", 0.879, 0.797, 0.8573], ["O", "1a", -0.0007, 0.5501, 0.868], ["O", "1a", 0.0451, 0.1159, 0.5542], ["O", "1a", 0.0535, 0.6539, 0.4142], ["O", "1a", 0.0801, 0.1871, 0.2711], ["O", "1a", 0.1044, 0.7167, 0.141], ["O", "1a", 0.1123, 0.2557, 0.0044], ["O", "1a", 0.1295, 0.7913, 0.8624], ["O", "1a", 0.1458, 0.3294, 0.7214], ["O", "1a", 0.1877, 0.9004, 0.4138], ["O", "1a", 0.2231, 0.9684, 0.1365], ["O", "1a", 0.258, 0.034, 0.8648], ["O", "1a", 0.2905, 0.622, 0.5569], ["O", "1a", 0.3262, 0.6916, 0.2785], ["O", "1a", 0.3299, 0.1596, 0.4028], ["O", "1a", 0.3507, 0.2202, 0.1391], ["O", "1a", 0.3691, 0.7419, 0.0038], ["O", "1a", 0.3733, 0.2915, 0.8631], ["O", "1a", 0.3967, 0.831, 0.7178], ["O", "1a", 0.4321, 0.4102, 0.4164], ["O", "1a", 0.4785, 0.4471, 0.1573], ["O", "1a", 0.5017, 0.5504, 0.8588], ["O", "1a", 0.5412, 0.1203, 0.5601], ["O", "1a", 0.5685, 0.6537, 0.4144], ["O", "1a", 0.5913, 0.7168, 0.1407], ["O", "1a", 0.6124, 0.2593, 0.9981], ["O", "1a", 0.6306, 0.7915, 0.8629], ["O", "1a", 0.6498, 0.3245, 0.7199], ["O", "1a", 0.6847, 0.9085, 0.4107], ["O", "1a", 0.7099, 0.9852, 0.1552], ["O", "1a", 0.7605, 0.0311, 0.8622], ["O", "1a", 0.794, 0.6177, 0.5569], ["O", "1a", 0.792, 0.1596, 0.403], ["O", "1a", 0.8301, 0.686, 0.2725], ["O", "1a", 0.8424, 0.2201, 0.1392], ["O", "1a", 0.8538, 0.7704, 0.0108], ["O", "1a", 0.8863, 0.2916, 0.8631], ["O", "1a", 0.8994, 0.8242, 0.7195], ["O", "1a", 0.9378, 0.4009, 0.4136], ["O", "1a", 0.9699, 0.4744, 0.1373]], "relaxed_in": "r²SCAN+U (U = 1 eV on V)", "starting_structure": "a calculated one from the Materials Project"}, "ground_state": {"method": "r²SCAN+U", "program": "dft", "energy_above_hull_meV_per_atom": 0, "magnetic_order": "ferrimagnetic", "kind_of_order_is_decided_in_this_method": false}, "notes_on_the_results": {"notes": ["It was stopped before it finished.", "The remaining notes are on the crystal's structure and ground state.", "The magnetic order is undecided, since the lowest states are too close to rank with confidence."]}, "run_times": {"this_calculation": ["HSE06 single point with band energies (67 atoms, 6 k-points, bands at 7 k-points, spin-polarised): 6.1 min on 32 vCPUs (AMD EPYC).", "r²SCAN+U single point with independent-particle optics, unfinished (67 atoms, 140 k-points, 325 empty bands, spin-polarised): 5.0 h on 32 vCPUs (AMD EPYC).", "Together these used 163 vCPU-hours."]}}